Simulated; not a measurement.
{"material": "amorphous SiO₂/largely crystalline HfO₂ with an oxide layer of 75% Ho and 25% U", "family": "dipole layers between amorphous silica and largely crystalline hafnia", "design": {"dopant": "U", "codopant": "Ho", "share": 75}, "added_cations_1e14_per_cm2": {"Ho": 5.44, "U": 1.81}, "method": "Learned potentials made this structure. NEP89 quenched the two films, and PET-MAD relaxed them, and then, with every mass set to 25 u, melted the middle of the stack at 5000 K, held it at 3200 K for 4.5 ps, cooled it to 1400 K in 9 ps and then to 100 K, and relaxed it. r²SCAN in our DFT code at 500 eV (PAW, Γ point, dipole correction) then relaxed it for up to 12 steps, towards 0.12 eV/Å. Atoms tagged 0 stayed where the potentials put them, and those tagged 2 moved as one body. The undoped stacks' and crystalline oxides' values were calculated beforehand in our DFT code, with the same PAW files. A threshold shift is the vacuum step of a blank, which is the same stack with a layer of HfO₂, less this stack's. The learned potential is poor for open 4f shells, so it melted Y in place of Ho, and only the DFT relaxation tells the two apart. There Ho is trivalent, with its 4f electrons held in the core, so their levels are left out of the gap.", "check_against_measurements": "This method missed its check: for six elements, differences between mean shifts were 0.32 V off, where 0.25 was allowed and predicting no change gives 0.44. That supports a large change's direction, and not its size. The other quantities are unchecked. No measured shift was compared for Ho. No measured shift was compared for U.", "limits": "There is no silicon channel, gate metal or fixed charge, and the layer was put at the interface by hand. The potentials have no explicit long-range electrostatics. PET-MAD's energies favour large dipoles more than r²SCAN's do, so it probably exaggerates differences between layers. The slab's free faces can set its gap. The melt's height is fixed by an assumed volume for each oxide, which the added thickness mostly repeats.", "note": "This is one small glass. Its step scatters from glass to glass by 0.6 to 1.2 V, depending on the layer, so only the mean of many is a prediction. A state's shares are as our DFT code divides it among the atoms, and another division would give other shares.", "caution": "Some of these results are doubtful; see the notes after them.", "zero_of_the_shifts": "The blank only adds HfO₂ to HfO₂, which should shift nothing, yet its vacuum step lies 0.26 ± 0.05 V from that of the stack with no layer, for an unknown cause. So the zero of these shifts is unsure by about that much, and those from the blank were mostly more negative than the measured ones. This layer's mean shift is negative from the blank and positive from the stack with no layer, so the calculation doesn't show which way it moves a threshold.", "threshold_shift_of_all_cells_V": {"mean": -0.225, "standard_error": 0.073, "cells": 126, "mean_from_the_stack_with_no_layer": 0.042}, "r2SCAN": {"vacuum_step_hafnia_less_silica_eV": -2.063, "slab_gap_eV": 0.626, "highest_filled_state_shares": {"Si": 0.04, "O": 0.95, "Hf": 0.0, "Ho": 0.01, "U": 0.0}, "lowest_empty_state_shares": {"Si": 0.0, "O": 0.12, "Hf": 0.01, "Ho": 0.0, "U": 0.87}, "threshold_shift_V": 0.796, "largest_force_left_eV_per_angstrom": 0.052, "dopants": {"Ho": {"effective_coordination_number": 5.68, "oxygen_bond_angstrom": 2.256, "share_of_its_oxygens_on_Si": 0.5, "share_of_its_oxygens_on_Hf": 0.46}, "U": {"effective_coordination_number": 4.37, "oxygen_bond_angstrom": 2.038, "share_of_its_oxygens_on_Si": 0.2, "share_of_its_oxygens_on_Hf": 0.6}}, "Si_O_Si_bridges": 42, "oxygens_on_one_Si": 13, "O_O_bonds": 0}, "structure_from_the_learned_potentials": {"cell_angstrom": [10.5, 10.5, 29.0], "elements": "Si O Si O O O O O O Si O O Si O O O Si O O O Si O O O Si O O O O O Si O Si Si Si Si Si Si O O O O O Si Si O O O Si O O Si O Si Si O O Si O Si O O O O Si O O O O O Si O O O O Hf O O O O Hf O O Hf O Hf Hf O O O O O Hf O Hf O Hf O Hf Hf Hf O Hf O Hf O Hf O Hf O O Hf O O Hf O Hf O O O O O O Hf Hf Hf Hf O O O O Hf O O O O O O O O O Hf O O O O O O Ho Ho Ho O O O O U O Ho Ho O U O O Ho O O O", "tags": "11010110011110111000000011111010111100011100100100101001100110111001000112222112122212121111211211121212221122211211221112111221122222221111221211111111111111111111111", "positions_angstrom": [[8.273, 2.673, 11.73], [3.945, 4.28, 13.763], [9.562, 9.841, 6.41], [0.604, 7.043, 11.681], [8.583, 8.67, 5.802], [9.831, 2.788, 11.233], [5.848, 0.902, 14.454], [3.155, 3.699, 7.965], [9.185, 4.072, 5.705], [1.935, 6.308, 10.703], [2.565, 10.201, 10.286], [0.553, 9.646, 11.748], [7.897, 8.128, 9.582], [2.905, 9.26, 7.698], [2.159, 7.693, 9.796], [5.346, 2.581, 12.493], [3.03, 8.987, 9.315], [1.441, 1.63, 7.401], [7.373, 2.01, 5.885], [2.531, 6.176, 7.415], [7.741, 3.559, 6.336], [5.068, 5.57, 7.695], [2.299, 7.861, 5.474], [6.284, 1.317, 8.156], [2.133, 10.046, 11.856], [1.496, 2.738, 9.73], [9.483, 8.334, 9.896], [1.537, 3.572, 12.341], [5.703, 7.977, 11.877], [8.574, 0.166, 7.427], [5.655, 9.268, 10.894], [7.752, 3.458, 7.992], [3.305, 8.181, 14.096], [6.629, 2.722, 9.008], [6.051, 1.208, 12.813], [8.571, 7.478, 13.783], [7.122, 0.737, 6.9], [2.515, 6.272, 5.798], [0.587, 4.054, 7.421], [4.483, 7.017, 14.209], [5.447, 0.038, 11.867], [3.312, 5.511, 9.805], [2.121, 0.061, 5.497], [1.067, 1.28, 5.832], [6.581, 6.635, 11.731], [4.037, 5.784, 5.321], [10.129, 0.573, 5.498], [2.289, 0.904, 12.647], [3.575, 5.255, 8.249], [0.416, 9.106, 6.922], [7.742, 1.308, 12.659], [7.108, 8.424, 6.501], [7.487, 2.434, 10.362], [5.492, 5.781, 6.134], [1.964, 9.177, 6.372], [4.621, 8.915, 9.691], [3.057, 8.91, 12.65], [1.657, 3.068, 8.137], [7.347, 8.009, 8.06], [0.726, 3.555, 10.916], [7.452, 6.744, 10.376], [6.373, 9.893, 6.342], [2.734, 5.91, 12.066], [0.808, 5.079, 10.332], [10.181, 8.342, 11.396], [0.985, 2.749, 5.123], [1.237, 5.369, 5.249], [8.948, 8.32, 12.45], [6.233, 7.219, 5.868], [6.572, 4.59, 5.808], [0.334, 4.105, 5.82], [7.117, 9.398, 10.214], [7.903, 7.594, 20.203], [2.299, 8.315, 22.057], [0.536, 3.382, 23.872], [4.048, 7.202, 22.343], [5.794, 5.795, 21.858], [0.556, 1.94, 20.259], [9.236, 0.285, 18.833], [7.552, 0.575, 23.809], [5.747, 1.076, 19.317], [4.044, 3.386, 23.87], [0.542, 0.573, 23.814], [4.042, 1.951, 22.345], [1.89, 3.977, 18.109], [0.548, 7.199, 22.35], [9.965, 0.393, 16.788], [7.54, 3.385, 23.868], [0.348, 7.201, 20.217], [3.077, 9.663, 18.672], [0.933, 9.647, 20.042], [3.154, 1.608, 15.662], [9.29, 4.534, 23.445], [5.01, 0.477, 17.256], [9.282, 2.292, 19.437], [2.286, 0.538, 21.86], [9.25, 6.139, 19.182], [6.0, 8.043, 17.356], [0.209, 4.071, 16.976], [2.29, 4.534, 23.445], [9.49, 9.13, 19.889], [5.792, 3.066, 22.05], [2.107, 0.814, 19.655], [4.04, 5.826, 23.811], [0.538, 1.948, 22.343], [4.054, 8.634, 23.872], [5.083, 2.106, 16.049], [6.197, 9.606, 19.446], [5.793, 4.536, 23.439], [7.548, 8.634, 23.87], [5.798, 8.318, 22.048], [2.179, 8.043, 19.6], [5.904, 2.723, 18.002], [9.291, 5.794, 21.864], [3.009, 5.288, 17.318], [1.631, 5.333, 15.874], [9.301, 9.787, 23.441], [9.301, 8.316, 22.056], [2.116, 7.057, 17.906], [9.555, 8.132, 18.203], [4.43, 4.173, 16.294], [0.553, 8.631, 23.877], [4.819, 5.762, 18.285], [6.241, 4.621, 17.38], [2.833, 10.341, 16.714], [7.543, 1.95, 22.339], [5.801, 9.784, 23.44], [4.02, 7.493, 20.206], [8.055, 0.424, 16.198], [5.795, 0.542, 21.858], [7.539, 5.827, 23.817], [7.548, 7.201, 22.344], [4.044, 0.575, 23.813], [2.289, 3.062, 22.06], [9.296, 0.541, 21.853], [2.284, 5.79, 21.862], [9.722, 4.215, 19.237], [7.33, 5.7, 18.666], [9.525, 2.414, 17.368], [3.981, 1.587, 20.07], [0.542, 5.823, 23.822], [2.299, 9.784, 23.445], [6.528, 5.882, 15.699], [9.29, 3.069, 22.052], [7.425, 1.944, 20.148], [7.963, 8.408, 14.912], [6.692, 3.353, 15.566], [0.992, 9.505, 16.428], [1.581, 2.157, 14.119], [8.539, 2.386, 14.708], [6.42, 9.55, 15.731], [1.906, 7.525, 14.543], [9.825, 6.66, 14.376], [5.645, 5.344, 11.944], [5.32, 3.456, 9.537], [5.521, 5.156, 14.235], [7.394, 6.473, 13.168], [1.148, 5.643, 13.553], [0.404, 7.409, 16.247], [8.126, 3.725, 12.933], [5.913, 7.591, 19.181], [10.386, 1.074, 14.977], [3.802, 9.252, 15.269], [4.091, 3.932, 11.294], [1.488, 1.09, 17.781], [10.44, 3.646, 15.005], [9.758, 5.766, 17.239]]}, "structure_after_r2SCAN": {"cell_angstrom": [10.5, 10.5, 29.0], "elements": "Si O Si O O O O O O Si O O Si O O O Si O O O Si O O O Si O O O O O Si O Si Si Si Si Si Si O O O O O Si Si O O O Si O O Si O Si Si O O Si O Si O O O O Si O O O O O Si O O O O Hf O O O O Hf O O Hf O Hf Hf O O O O O Hf O Hf O Hf O Hf Hf Hf O Hf O Hf O Hf O Hf O O Hf O O Hf O Hf O O O O O O Hf Hf Hf Hf O O O O Hf O O O O O O O O O Hf O O O O O O Ho Ho Ho O O O O U O Ho Ho O U O O Ho O O O", "tags": "11010110011110111000000011111010111100011100100100101001100110111001000112222112122212121111211211121212221122211211221112111221122222221111221211111111111111111111111", "positions_angstrom": [[8.262, 2.802, 11.686], [3.902, 4.365, 13.698], [9.562, 9.841, 6.41], [0.588, 7.096, 11.633], [8.583, 8.67, 5.802], [9.838, 2.904, 11.258], [5.775, 0.969, 14.323], [3.155, 3.699, 7.965], [9.185, 4.072, 5.705], [1.938, 6.386, 10.664], [2.594, 10.295, 10.226], [0.589, 9.7, 11.702], [7.924, 8.221, 9.545], [2.905, 9.26, 7.698], [2.19, 7.768, 9.794], [5.401, 2.791, 12.507], [3.06, 9.05, 9.296], [1.441, 1.63, 7.401], [7.373, 2.01, 5.885], [2.531, 6.176, 7.415], [7.741, 3.559, 6.336], [5.068, 5.57, 7.695], [2.299, 7.861, 5.474], [6.284, 1.317, 8.156], [2.161, 10.121, 11.787], [1.474, 2.763, 9.727], [9.511, 8.408, 9.846], [1.587, 3.663, 12.263], [5.77, 8.205, 11.885], [8.574, 0.166, 7.427], [5.698, 9.433, 10.813], [7.752, 3.458, 7.992], [3.323, 8.237, 13.975], [6.615, 2.731, 8.987], [6.057, 1.367, 12.73], [8.578, 7.582, 13.717], [7.122, 0.737, 6.9], [2.515, 6.272, 5.798], [0.587, 4.054, 7.421], [4.492, 7.062, 14.114], [5.466, 0.269, 11.696], [3.314, 5.558, 9.792], [2.121, 0.061, 5.497], [1.067, 1.28, 5.832], [6.556, 6.812, 11.692], [4.037, 5.784, 5.321], [10.129, 0.573, 5.498], [2.315, 0.967, 12.602], [3.575, 5.255, 8.249], [0.416, 9.106, 6.922], [7.744, 1.462, 12.653], [7.108, 8.424, 6.501], [7.502, 2.476, 10.332], [5.492, 5.781, 6.134], [1.964, 9.177, 6.372], [4.653, 8.988, 9.662], [3.108, 8.984, 12.54], [1.657, 3.068, 8.137], [7.347, 8.009, 8.06], [0.728, 3.64, 10.87], [7.45, 6.867, 10.369], [6.373, 9.893, 6.342], [2.734, 6.002, 12.03], [0.819, 5.149, 10.273], [10.197, 8.414, 11.343], [0.985, 2.749, 5.123], [1.237, 5.369, 5.249], [8.955, 8.43, 12.392], [6.233, 7.219, 5.868], [6.572, 4.59, 5.808], [0.334, 4.105, 5.82], [7.164, 9.523, 10.143], [7.852, 7.807, 19.938], [2.231, 8.55, 21.786], [0.468, 3.616, 23.601], [3.98, 7.436, 22.072], [5.726, 6.029, 21.587], [0.475, 2.15, 19.991], [9.148, 0.466, 18.582], [7.484, 0.809, 23.538], [5.669, 1.233, 19.115], [3.976, 3.62, 23.599], [0.475, 0.807, 23.543], [3.974, 2.185, 22.074], [1.883, 4.149, 17.987], [0.48, 7.433, 22.079], [9.938, 0.516, 16.555], [7.472, 3.619, 23.597], [0.291, 7.408, 19.961], [3.011, 9.876, 18.459], [0.857, 9.873, 19.787], [3.131, 1.741, 15.487], [9.222, 4.769, 23.174], [4.992, 0.594, 17.075], [9.193, 2.46, 19.176], [2.218, 0.773, 21.589], [9.22, 6.302, 18.963], [6.03, 8.176, 17.168], [0.215, 4.215, 16.816], [2.222, 4.768, 23.174], [9.435, 9.322, 19.622], [5.724, 3.3, 21.779], [2.028, 1.048, 19.389], [3.973, 6.06, 23.54], [0.47, 2.182, 22.072], [3.986, 8.868, 23.601], [5.055, 2.217, 15.876], [6.055, 9.71, 19.21], [5.725, 4.77, 23.168], [7.48, 8.869, 23.598], [5.731, 8.553, 21.777], [2.11, 8.268, 19.364], [5.873, 2.847, 17.82], [9.223, 6.029, 21.593], [2.986, 5.444, 17.161], [1.624, 5.463, 15.738], [9.233, 10.021, 23.17], [9.234, 8.55, 21.785], [2.106, 7.244, 17.696], [9.55, 8.326, 17.941], [4.412, 4.318, 16.166], [0.485, 8.866, 23.606], [4.811, 5.964, 18.115], [6.217, 4.747, 17.213], [2.801, 10.47, 16.492], [7.475, 2.185, 22.068], [5.733, 10.018, 23.169], [3.96, 7.709, 19.953], [8.003, 0.604, 15.988], [5.728, 0.776, 21.587], [7.471, 6.061, 23.546], [7.48, 7.436, 22.073], [3.977, 0.809, 23.542], [2.221, 3.297, 21.789], [9.229, 0.776, 21.582], [2.216, 6.024, 21.591], [9.687, 4.378, 19.001], [7.295, 5.857, 18.488], [9.456, 2.584, 17.114], [3.913, 1.81, 19.813], [0.474, 6.058, 23.551], [2.232, 10.018, 23.174], [6.525, 5.975, 15.579], [9.222, 3.303, 21.78], [7.351, 2.12, 19.911], [8.03, 8.518, 14.875], [6.653, 3.473, 15.416], [0.972, 9.647, 16.191], [1.56, 2.273, 13.986], [8.557, 2.578, 14.618], [6.442, 9.692, 15.564], [1.916, 7.607, 14.417], [9.829, 6.737, 14.262], [5.585, 5.527, 11.851], [5.307, 3.456, 9.548], [5.533, 5.213, 14.082], [7.36, 6.603, 13.127], [1.139, 5.715, 13.472], [0.4, 7.55, 16.065], [8.076, 3.896, 12.852], [5.856, 7.716, 18.985], [10.345, 1.223, 14.768], [3.813, 9.322, 15.142], [4.064, 4.021, 11.246], [1.399, 1.274, 17.512], [10.466, 3.804, 14.833], [9.773, 5.921, 17.053]]}, "notes_on_the_results": {"known_limit": "Where our DFT code holds a lanthanide's 4f shell in the core, it uses pslibrary's PAW files with an added f projector. That projector was set by agreement with VASP, so a repeat in VASP isn't wholly independent. "}, "run_times": ["melt and quench of 2 cells with the learned potential PET-MAD, 64 runs (167 atoms): 2,405 to 5,706 s each on 4 vCPUs (AMD EPYC, Intel Xeon).", "r²SCAN relaxation in our DFT code, 128 runs (167 atoms): 357 to 2,439 s each on 16 vCPUs (AMD EPYC, Intel Xeon).", "HSE06 single point in our DFT code, 4 runs (167 atoms): 671 to 1,507 s each on 16 vCPUs (AMD EPYC, Intel Xeon)."]}